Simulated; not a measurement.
{"formula": "Ca3Tb2PuN6", "space_group": "C2/m", "property": "band gap", "method": {"name": "HSE06, without phonons or spin–orbit coupling", "program": "Our DFT code (and our DFT code for the ground state's spin–orbit coupling)", "known_error": "We have no test on such magnets, and in our tests on four magnetic dioxides of actinides HSE06 missed the measured gap by 0.3 eV on average."}, "notes": ["The least direct gap is taken within one spin.", "Spin–orbit coupling, which is left out, splits the 5f bands of plutonium, and may change this gap markedly.", "HSE06's band edges were sought on its k-mesh, at points where the ground state's bands lie at or near their edges, and where its own levels pointed to a narrower gap. So a place that symmetry doesn't fix is usually taken from those bands, and is only rough.", "Real 4f levels can lie within the gap, and absorb light below it.", "Coordinates of k are in the reciprocal axes of the conventional cell.", "The remaining notes are on the crystal's structure and ground state.", "Tb is calculated as trivalent, with its 4f electrons held in the core, so their moment and levels are left out. Its PAW file is pslibrary's, regenerated with an added f projector that was set by agreement with VASP.", "A partly filled 5f shell has several states in r²SCAN, and a calculation can end in one that is up to 0.1 eV per atom above the lowest, with another gap and another ranking of the magnetic orders.", "r²SCAN puts the filled 5f levels of plutonium too high and the empty ones too low, so the real gap may be much wider than r²SCAN's.", "r²SCAN can choose the wrong magnetic order, or give one to a crystal that really has none."], "caution": "The crystal's structure or ground state is in some doubt; see the notes after the results.", "structure": {"cell": {"a": 6.003, "b": 10.393, "c": 6.012, "beta": 109.36}, "sites": [["Ca", "2a", 0, 0, 0], ["Ca", "4g", 0, 0.3338, 0], ["Tb", "4h", 0, 0.1676, 0.5], ["Pu", "2d", 0, 0.5, 0.5], ["N", "4i", 0.2679, 0, 0.7129], ["N", "8j", 0.2304, 0.3457, 0.7236]], "relaxed_in": "r²SCAN", "starting_structure": "a calculated one from the Alexandria database"}, "values": {"band_gap_eV": 1.35, "gap_type": "indirect", "valence_top_at": "near k = (0.59, 0, −0.43)", "conduction_bottom_at": "zone-boundary point k = (0.5, 0.5, 0)", "least_direct_gap_eV": 1.71, "least_direct_gap_at": "zone-boundary point k = (0.5, 0.5, −0.5)", "band_gap_with_spin_orbit_eV": null}, "ground_state": {"method": "r²SCAN", "program": "Our DFT code, and our DFT code for spin–orbit coupling", "energy_above_hull_meV_per_atom": 4, "band_gap_eV": 0.26, "band_gap_with_spin_orbit_eV": 0.28, "magnetic_order_without_4f_moments": "ferromagnetic"}, "notes_on_the_results": {"notes": ["Both edges belong to the majority spin.", "HSE06 with spin–orbit coupling isn't set up here for magnets. The change that the coupling makes in r²SCAN would leave a gap of 1.36 eV, but what it does to this partly filled shell there needn't hold in HSE06.", "The remaining notes are on the crystal's structure and ground state.", "The ground state's moments on plutonium are the spins alone, without the orbital moments that spin–orbit coupling brings. The real moments on plutonium, and their order, may be quite different, or they may vanish.", "The earlier builds can't add it with PAW files that hold 4f electrons in the core. The runs started from the ground state's moments, but not from its filling of the f orbitals, and may have ended in another. The two runs' gaps are 0.38 eV with the coupling and 0.36 eV without it, and the gap that is given adds that change to the ground state's own. The run with the coupling was started afresh, and also from the state without it. The starts ended within 0.1 meV per atom of each other, and the first is given. The spins' common axis was held where it started, and another may be lower in energy."]}, "run_times": {"this_property": ["Our DFT code, HSE06 single point with band energies (12 atoms, 36 k-points, bands at 6 k-points, spin-polarised): 4.3 min on 16 vCPUs (Intel Xeon).", "Our DFT code, PBEsol+U single point, 4 runs (12 atoms, 20 k-points, spin-polarised): 13 to 23 s each on 4 vCPUs (Intel Xeon), summing to 79 s.", "Our DFT code, PBEsol+U search for the lowest filling of the orbitals (12 atoms, 20 k-points, spin-polarised, light settings): 71 s on 4 vCPUs (Intel Xeon).", "Our DFT code, HSE06 single point (12 atoms, 36 k-points, spin-polarised): 2.9 min on 16 vCPUs (Intel Xeon).", "Together these used 2.1 vCPU-hours."]}}